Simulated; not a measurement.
{"formula": "Pd3PtAg", "space_group": "C2/m", "property": "electric field gradients and quadrupole couplings", "method": {"name": "r²SCAN", "program": "our DFT code", "known_error": "These runs use our DFT code's usual PAW data, as the ground state did."}, "notes": ["The gradients are for atoms at rest. Vzz is the tensor's principal value of largest size. A coupling is the size of eQVzz/h, for the isotope's tabulated quadrupole moment Q (Stone, IAEA, INDC(NDS)-0833, 2021). A site's number counts its element's sites in the structure's order.", "Spin–orbit coupling is left out, which can move the gradients at and beside Pt. In our tests it moved some heavy elements' by next to nothing, and Bi's in Bi₂Se₃ by over half.", "We haven't compared a gradient at Pt with measurement, so the known error doesn't cover it.", "The gradients are those of the magnetic state, whose order, uneven filling of the orbitals or slight distortion can give a site a gradient or an asymmetry that the structure's symmetry forbids. Where it makes a site's atoms differ, the largest is given. An NQR line leaves out the hyperfine field of that order, which would split it.", "The remaining notes are on the crystal's structure and ground state.", "The magnetic orders were compared without spin–orbit coupling, which is strong on Pt, and can change which is lowest."], "caution": "Some of these results are doubtful; see the notes after them.", "values": {"sites": {"Pd1": {"Vzz_1e21_V_per_m2": -1.74, "asymmetry": 0.09, "isotope": "105Pd", "quadrupole_coupling_size_MHz": 27.8, "highest_NQR_line_MHz": 8.31}, "Pd2": {"Vzz_1e21_V_per_m2": -2.8, "asymmetry": 0.27, "isotope": "105Pd", "quadrupole_coupling_size_MHz": 44.7, "highest_NQR_line_MHz": 13.2}, "Pd3": {"Vzz_1e21_V_per_m2": 2.36, "asymmetry": 0.33, "isotope": "105Pd", "quadrupole_coupling_size_MHz": 37.7, "highest_NQR_line_MHz": 11.1}, "Pt": {"Vzz_1e21_V_per_m2": -5.58, "asymmetry": 0.29, "Vzz_axis": "towards a neighbouring Ag"}, "Ag": {"Vzz_1e21_V_per_m2": 1.59, "asymmetry": 0.19}}}, "structure": {"cell": {"a": 17.07, "b": 2.766, "c": 6.744, "beta": 103.58}, "sites": [["Pd", "4i", 0.0152, 0, 0.2231], ["Pd", "4i", 0.1831, 0, 0.3884], ["Pd", "4i", 0.2166, 0, 0.8149], ["Pt", "4i", 0.4154, 0, 0.4195], ["Ag", "4i", 0.3836, 0, 0.9794]], "relaxed_in": "r²SCAN", "starting_structure": "a calculated one from the Alexandria database"}, "ground_state": {"method": "r²SCAN", "program": "our DFT code", "energy_above_hull_meV_per_atom": 52, "magnetic_order": "ferromagnetic"}, "notes_on_the_results": {"notes": ["By Löwdin's projections in our DFT code, Pt's d orbitals hold 8.98 electrons, and dxy + dx²−y² − (dxz + dyz)/2 − dz² is −0.14, with z along the axis of Vzz. These counts move charge from anions to cations, so they compare only between sites with like neighbours, and to about 0.03 electron. A positive imbalance makes Vzz more positive, but uneven p orbitals, which aren't counted, often outweigh it.", "The gradient at Pd1, Pd2, Pd3 and Pt is what is left of large parts that cancel. In our repeats of gradients over 0.3 × 10²¹ V/m² that passed our other checks, our DFT code's and VASP's sizes differed by over a quarter at 3 of 36 sites of Pd.", "At Pd1, Pd2, Pd3 and Ag, a coarser mesh of k-points may change the gradient by up to a quarter, or by 0.04 × 10²¹ V/m² where it is small.", "The remaining notes are on the crystal's structure and ground state.", "DFT often gives a metal weak moments that the real one lacks, so this one's may not be real.", "Spin–orbit coupling takes the ground state's largest spin moment from 0.39 to 0.27 μB."]}, "run_times": {"this_property": ["Our DFT code, r²SCAN single point with electric field gradients (10 atoms, 2,880 k-points, spin-polarised): 5.4 min on 16 vCPUs (Intel Xeon).", "Our DFT code, r²SCAN single point with electric field gradients on a coarser k-mesh as a check (10 atoms, 1,440 k-points, spin-polarised): 2.8 min on 16 vCPUs (Intel Xeon).", "Our DFT code, r²SCAN single point (10 atoms, 720 k-points, spin-polarised): 70 s on 16 vCPUs (Intel Xeon).", "Together these used 2.5 vCPU-hours."]}}